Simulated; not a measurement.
{"formula": "BaPd(PO4)2", "space_group": "C2/m", "property": "point defect", "of": {"defect": "interstitial Pd"}, "method": {"name": "r²SCAN supercell at one k-point, searched from several starting structures in PBEsol, corrected for its size, and set against HSE06's band edges", "program": "VASP 6.6.1, with our DFT code for the band edges and the permittivity, our DFT code for the search for higher spins, and pydefect 0.10.1 for the correction"}, "notes": ["Charges from +4 to 0 were calculated, in a supercell of 96 atoms whose images lie 10.6 Å apart. There, at one mean-value k-point, away from Γ, VASP relaxed eleven defect structures with PBEsol, and then, with r²SCAN, the best at each charge that the defect held. A relaxation stops, often at its first step in the second functional, once it is predicted to gain under 4 meV more in the first or 8 meV in the second, and that gain is counted. One that runs out of steps may have up to 50 meV left. The size correction (after Kumagai and Oba) uses a static permittivity of 7.2 to 12.8 by axis.", "The remaining notes are on the crystal's structure and ground state.", "In our tests on compounds of Rh, Ir, Pd, Pt or Au with oxygen or a halogen, the gap in r²SCAN was typically 30 to 50% narrower than HSE06's, which may itself be too wide."], "structure": {"cell": {"a": 7.972, "b": 5.216, "c": 7.779, "beta": 95.59}, "sites": [["Ba", "2a", 0, 0, 0], ["Pd", "2c", 0, 0, 0.5], ["P", "4i", 0.3747, 0, 0.6963], ["O", "4i", 0.2471, 0, 0.5371], ["O", "4i", 0.3152, 0, 0.8753], ["O", "8j", 0.0098, 0.2577, 0.3118]], "relaxed_in": "r²SCAN", "starting_structure": "a calculated one from the Open Quantum Materials Database"}, "values": {"host_band_gap_eV": 2.6, "stable_charges": [2, 1, 0], "further_charges_may_be_stable": true, "transition_levels": [{"charges": "+2/+1", "above_valence_band_eV": 1.25, "below_conduction_band_eV": 1.36}, {"charges": "+1/0", "above_valence_band_eV": 1.96, "below_conduction_band_eV": 0.64}], "formation_energy_with_fermi_level_at_valence_band_top_eV": {"+2": 0.16, "+1": 1.4, "0": 3.37}, "formation_energy_with_fermi_level_in_mid_gap_eV": 2.71, "growth_for_these_energies": {"chemical_potentials_from_elements_at_0_K_eV": {"Pd": -1.33}, "in_equilibrium_with": ["solid BaPdP₂O₇ from the Materials Project", "solid PdO₂ (structure by analogy)"]}, "opposite_growth": {"chemical_potentials_from_elements_at_0_K_eV": {"Pd": -1.42}, "in_equilibrium_with": ["solid BaPdP₂O₇ from the Materials Project", "solid BaP₂O₆ from the Materials Project"], "adds_to_formation_energy_eV": 0.09}, "unpaired_electrons": {"+2": null, "+1": 1, "0": 2}, "capture_of_a_carrier": {"charge_before": 2, "captures": "electron", "zero_phonon_line_eV": 1.36, "relaxation_energy_eV": null, "mean_phonon_energy_meV": null, "huang_rhys_factor": null, "classical_barrier_to_nonradiative_capture_eV": null, "emission_peak_if_radiative_eV": null, "emission_width_at_300_K_eV": null}}, "ground_state": {"method": "r²SCAN", "program": "our DFT code", "energy_above_hull_meV_per_atom": 2, "magnetic_order": "none"}, "notes_on_the_results": {"notes": ["Aligned by the mean electrostatic potential, HSE06's valence-band top lies 1.03 eV below r²SCAN's, and its conduction-band bottom 0.32 eV above r²SCAN's, whose gap is 1.25 eV with the supercell's settings. Unless it is said below, a deep level stays put while those edges move, so its depth changes by that edge's shift.", "At a charge of +2, with two unpaired electrons and 68% of the atoms' spin on one Pd, it has 5 O at 2.12 to 2.30 Å. At a charge of +1, with one unpaired electron and 75% of the atoms' spin on one Pd, it has 3 O at 2.08 to 2.22 Å. At a charge of 0, with two unpaired electrons and 72% of the atoms' spin on two Pd, it has 4 O at 2.15 to 2.30 Å.", "By these energies the crystal can't form from O₂ at 1000 K and 1 bar (−1.10 eV for O), so the growth that needs the least of that gas is taken, whether or not it is the best. From its element at 0 K, whatever else that would form, it costs 1.33 eV less.", "Where a closed shell's last filled and first empty orbitals lay close in energy and were at least partly localised, our DFT code relaxed it in r²SCAN both without spin and as a triplet. For the charge of 0, where they lay 0.28 eV apart, the triplet was then relaxed in VASP too, and there it lies 0.26 eV lower than the closed shell, and so takes its place. The same test on that triplet gave a quintet, which lies 0.36 eV higher than the triplet. No state with opposed spins and no net moment was sought.", "At a charge of +2 the defect can capture an electron from the conduction-band bottom, which frees 1.36 eV. The energy that the atoms then give to phonons is uncertain, since before they move the captured carrier may lie partly in a band, so it isn't given, and nor is what follows from it. Any error in HSE06's gap passes into these energies. Transitions within Pd's own d or f shells weren't calculated. The electron is taken from its band's edge, though by this method it first traps itself in this crystal, by 0.48 eV, which would lower the zero-phonon line by as much.", "Where Pd has a partly filled d or f shell, its levels are less sure, since r²SCAN misplaces such a shell. The spin isn't settled, since with no unpaired electrons the charge of +2 lies only about 0.09 eV higher than with two. No run was made at a negative charge, since the search stops where PBEsol shows no level of the defect's own for more electrons, so such a state isn't ruled out.", "Each charge's spin was chosen at a k-point that splits degenerate levels, and in PBEsol unless another came close there or a triplet was run as above, so a higher one may be the true one. Only its likeliest places were calculated, so a lower one may have been missed. Only the nearest neighbours are listed, so longer bonds may be left out. In such a compound of Pd, HSE06's gap may be too wide as well as too narrow, and the levels' depths err with it. The edges' error also passes into the formation energies of charged states, and of those with a shallow or localised carrier."], "on_the_method": {"known_error": "This sort of defect wasn't checked systematically, but donors' levels deeper than 0.1 eV were 0.4 eV from measured ones on average, and anion vacancies' 0.6 eV; formation energies were 0.5 eV off for Schottky and Frenkel pairs, nearly all in halides, and a like calculation of neutral oxygen vacancies was 0.8 eV off."}}, "run_times": {"this_property": ["Our DFT code, r²SCAN single point (12 atoms, 64 k-points): 9 s on 4 vCPUs (Intel Xeon).", "Our DFT code, HSE06 single point with band energies (12 atoms, 108 k-points, bands at 9 k-points): 4.3 min on 16 vCPUs (Intel Xeon).", "Our DFT code, r²SCAN single point with band energies (12 atoms, 108 k-points, bands at 4 k-points): 15 s on 4 vCPUs (Intel Xeon).", "Our DFT code, r²SCAN DFPT Γ-point phonons, permittivity and Born charges with their ground state (12 atoms, 96 k-points, further k-points of its own for the field's response): 31 s on 16 vCPUs (Intel Xeon).", "pydefect, finite-size charge corrections, 14 runs: 2 to 3 s each on 4 vCPUs, summing to 33 s.", "Our DFT code, r²SCAN relaxation of a supercell's atoms, to compare its spins, 4 runs (97 atoms, 1 k-point): from 2.2 min (spin-polarised, 3 steps) to 16 min (spin-polarised, 6 steps) on 4 vCPUs (Intel Xeon), summing to 32 min.", "Its runs, timed or not, include those on the perfect crystal, and any on an element, but not those behind its hull of competing phases."]}}